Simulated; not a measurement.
{"formula": "SiF4", "space_group": "I-43m", "property": "a calculation that gave no result", "of": {"calculation": "the phonons' Boltzmann equation", "settings": {"functional": "r2SCAN", "temperature": 300, "grain": 100}}, "method": {"name": "the phonons' Boltzmann equation, for the crystal as relaxed in r²SCAN+rVV10", "program": "dft"}, "notes": ["The remaining notes are on the crystal's structure and ground state.", "In a crystal of molecules, the gap in r²SCAN+rVV10 was typically 35 to 45% narrower than by G₀W₀ in our tests."], "caution": "The crystal's structure or ground state is in some doubt; see the notes after the results.", "structure": {"cell": {"a": 5.242}, "sites": [["Si", "2a", 0, 0, 0], ["F", "8c", 0.172, 0.172, 0.172]], "relaxed_in": "r²SCAN+rVV10", "starting_structure": "a measured one from the Crystallography Open Database"}, "ground_state": {"method": "r²SCAN+rVV10", "program": "dft", "energy_above_hull_meV_per_atom": 0, "magnetic_order": "none"}, "notes_on_the_results": {"notes": ["The conductivity isn't settled, since the fitted force constants miss the harmonic forces by 13.9%, where the limit is 5%. That is a failure of the fit, which can come of displacing a loosely held atom too far, and isn't a finding about the crystal.", "The remaining notes are on the crystal's structure and ground state.", "Its volume ends 9% smaller than in the measured structure from which it began. The calculation leaves out thermal and zero-point expansion.", "Learned potentials relaxed some other structures of this formula and put them higher, and DFT didn't calculate them, so one may still be lower."]}, "run_times": {"this_calculation": ["Drawing of randomly displaced supercells: 2 s on 4 vCPUs (AMD EPYC).", "r²SCAN+rVV10 single point, 90 runs: from 8 s (20 atoms, 9 k-points) to 21 s (30 atoms, 12 k-points) on 4 vCPUs (Intel Xeon), summing to 20 min.", "r²SCAN+rVV10 single point, 2 runs (30 atoms, 16 k-points): 4 to 5 s each on 16 vCPUs (AMD EPYC).", "r²SCAN DFPT permittivity and Born charges with their ground state (5 atoms, 5×5×5 k-mesh, further k-points of its own for the field's response): 9 s on 4 vCPUs (Intel Xeon 6975P-C).", "phono3py, harmonic phonons, after a fit of force constants to given forces (5 atoms, 2,197 q-points): 7 s on 16 vCPUs (Intel Xeon).", "Together these used 85 vCPU-minutes."]}}